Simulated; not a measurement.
{"formula": "AgIr(SO4)2", "space_group": "C2/m", "property": "point defect", "of": {"defect": "interstitial Ir"}, "method": {"name": "DD-RSH-CAM supercell at one k-point, with the atoms held where r²SCAN left them after a search in PBEsol, and corrected for its size", "program": "VASP 6.6.1, with our DFT code for the band gap and the permittivities, and pydefect 0.10.1 for the correction"}, "notes": ["Charges from +3 to −1 were calculated, in a supercell of 96 atoms whose images lie 10.5 Å apart. There, at one mean-value k-point, away from Γ, VASP relaxed 17 defect structures with PBEsol, and then, with r²SCAN, the best at each charge that the defect held. A relaxation stops, often at its first step in the second functional, once it is predicted to gain under 4 meV more in the first or 8 meV in the second, and that gain is counted. One that runs out of steps may have up to 50 meV left. The size correction (after Kumagai and Oba) uses a static permittivity of 5.0 to 9.9 by axis.", "Where Ir has a partly filled d or f shell, its levels are less sure, since its structures and spins come from semilocal functionals, and a hybrid too can misplace such a shell.", "No charge more positive than +3 was calculated, though it may reach one, so a level may be missing. Each charge's spin was chosen at a k-point that splits degenerate levels, and in PBEsol unless another came close there, so a higher one may be the true one. Only its likeliest places were calculated, so a lower one may have been missed. Only the nearest neighbours are listed, so longer bonds may be left out.", "The remaining notes are on the crystal's structure and ground state.", "r²SCAN puts Cu's and Ag's filled d levels too high, so such a compound's gap is typically 0.8 to 1.5 eV too narrow, and can close."], "caution": "Some of these results are doubtful; see the notes after them.", "values": {"host_band_gap_eV": 5.88, "stable_charges": [3, 0, -1], "further_charges_may_be_stable": true, "transition_levels": [{"charges": "+3/0", "above_valence_band_eV": 1.73, "below_conduction_band_eV": 4.15}, {"charges": "0/-1", "above_valence_band_eV": 4.61, "below_conduction_band_eV": 1.26}]}, "structure": {"cell": {"a": 7.971, "b": 5.164, "c": 7.334, "beta": 93.21}, "sites": [["Ag", "2a", 0, 0, 0], ["Ir", "2c", 0, 0, 0.5], ["S", "4i", 0.3666, 0, 0.7143], ["O", "4i", 0.2544, 0, 0.5464], ["O", "4i", 0.2884, 0, 0.8865], ["O", "8j", 0.0209, 0.2643, 0.2932]], "relaxed_in": "r²SCAN", "starting_structure": "a calculated one, made by putting other elements into a structure from the Materials Project or the Crystallography Open Database and relaxing it with the learned potential PET-OMat"}, "ground_state": {"method": "r²SCAN", "program": "our DFT code", "energy_above_hull_meV_per_atom": 0, "magnetic_order": "none"}, "notes_on_the_results": {"notes": ["VASP then ran DD-RSH-CAM on five of the defect's structures and on the perfect cell, with the atoms held. Those are the states that were stable in r²SCAN or might become so, with any other spin that lay lowest in PBEsol but that neither of the two could hold, and the hybrid hasn't tested any other charge. The valence-band top is the perfect cell's highest level, moved by r²SCAN's step from its k-point to the true top, and the gap of 5.9 eV is DD-RSH-CAM's by our DFT code. These values leave out spin–orbit coupling, which hardly changes the ground state's gap. DD-RSH-CAM's share of exact exchange falls from 100% at short range to 28% at long range, which is the inverse of the crystal's electronic permittivity, and is half way between at 0.3 Å. Where a band edge is made of d levels whose shell isn't full, DD-RSH-CAM's gap can be far too wide: by 1 to 3 eV in the monoxides from MnO to NiO (Liu et al., 2020, J. Phys.: Condens. Matter 32, 015502). In our tests it is 0.7 eV too wide in TiO₂, whose shell is empty, and in LiCoO₂, whose cobalt has no moment, it is 6.5 eV where HSE06 gives 4.2.", "As the Fermi level rises through the gap, the defect's charge goes from +3 to 0, then −1. (+3/0) lies 1.73 eV above the valence-band top and 4.15 eV below the conduction-band bottom. It takes more than one electron at once (negative U), and there the charge +2 lies 2.20 eV higher and +1 lies 0.65 eV higher. (0/−1) lies 4.61 eV above the valence-band top and 1.26 eV below the conduction-band bottom.", "Counting from the valence-band top, the study from r²SCAN's energies, in HSE06's gap of 3.6 eV, has (+3/+2) at 0.07 eV; (+2/0) at 0.23 eV; (0/−1) at 3.01 eV. That puts (+3/+2) 3.56 eV, (+2/0) 3.40 eV and (0/−1) 0.61 eV below HSE06's conduction-band bottom.", "At a charge of +3, it has 6 O at 2.06 to 2.19 Å. At a charge of 0, with one unpaired electron and 94% of the atoms' spin on one Ir and one O, it has 3 O at 1.84 to 2.24 Å and 1 S at 2.18 Å, and 3 O atoms have moved 0.8 to 1.0 Å away from it. At a charge of −1, it has 3 O at 1.88 to 2.28 Å and 1 S at 2.12 Å, and 2 O atoms have moved 1.0 Å off their sites.", "At a charge of 0, DD-RSH-CAM leaves a force of 2.3 eV/Å, net of any in the perfect cell, on an atom, so that state might gain up to some tenths of an eV by relaxing.", "In the study in r²SCAN, the last hole at a charge of +3 is bound hardly more deeply, if at all, than one that traps itself in the perfect crystal, which gains 0.31 eV with its self-interaction avoided. So it may belong or pass to the host, and that charge may not be stable. In the study in r²SCAN, the last electron at a charge of −1 is bound hardly more deeply, if at all, than one that traps itself in the perfect crystal, which gains 0.82 eV with its self-interaction avoided. So it may belong or pass to the host, and that charge may not be stable."], "on_the_method": {"known_error": "This sort of defect wasn't checked systematically, but donors' levels deeper than 0.1 eV were 0.4 eV from measured ones on average, and anion vacancies' 0.2 eV."}}, "run_times": {"this_property": ["Our DFT code, r²SCAN DFPT permittivity and Born charges with their ground state (12 atoms, 96 k-points, further k-points of its own for the field's response): 25 s on 16 vCPUs (AMD EPYC).", "Our DFT code, RPA@r²SCAN dielectric matrix at one q-point with its ground state (12 atoms, 4 k-points, 629 empty bands, 150 eV screening cutoff): 10 s on 16 vCPUs (Intel Xeon).", "Our DFT code, DD-RSH-CAM single point (12 atoms, 64 k-points): 1.7 min on 16 vCPUs (Intel Xeon).", "Our DFT code, DD-RSH-CAM's screened stand-in single point with band energies (12 atoms, 64 k-points, bands at 3 k-points): 88 s on 16 vCPUs (Intel Xeon).", "Our DFT code, r²SCAN single point (12 atoms, 64 k-points): 7 s on 4 vCPUs (Intel Xeon 6975P-C).", "Our DFT code, HSE06 single point with band energies (12 atoms, 64 k-points, bands at 3 k-points): 55 s on 16 vCPUs (Intel Xeon).", "Our DFT code, r²SCAN single point with band energies (12 atoms, 147 k-points, bands at 4 k-points): 7 s on 4 vCPUs (AMD EPYC 9R45).", "Our DFT code, r²SCAN DFPT Γ-point phonons, permittivity and Born charges with their ground state (12 atoms, 96 k-points, further k-points of its own for the field's response): 40 s on 16 vCPUs (AMD EPYC).", "pydefect, finite-size charge corrections, 23 runs: 2 to 5 s each on 4 vCPUs, summing to 54 s.", "Its runs, timed or not, include those on the perfect crystal, and the semilocal search for the defect's structures."]}}